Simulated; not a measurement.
{"formula": "Rh4SnAs3", "space_group": "Imm2", "property": "orbital make-up of the electronic states", "method": {"name": "r²SCAN, with Löwdin's projections of the states", "program": "our DFT code", "known_error": "In our tests on 61 crystals, our DFT code and VASP agreed within 0.05 eV on a centre and 1 point on a share nine times in ten, but another choice of orbitals often changes a share by 10 to 60% of itself, and typically moves a centre by 0.1 eV, or by 0.3 for an early metal's d and 0.7 for a metal's p."}, "notes": ["Our DFT code projects the states on free atoms' orbitals, made orthogonal by Löwdin's method, and our own script averages over energy, so counts and shares are approximate.", "A shell's centre is the mean energy of the middle 80% of its filled states, over all its element's atoms, and its marks are the means around their 10% and 90% points. Its count includes its share of the bonds, so a formally empty shell has one too.", "Energies are from the Fermi level, and states are counted down to −12 eV, or −17 for Sn 5s, Sn 5p, As 4s and As 4p. A shell may have gaps between its marks, so its centre is a mean and needn't be a level. Weight in a distant band can pull a mark far out, and the centre too.", "Densities of states are of both spins, and are converged to about 5%, except beside narrow peaks and in dips. Those at the Fermi level are averaged over about 0.1 eV, so beside a steep edge they take in its tail.", "The rest of the states lies in shells that aren't named, such as most elements' outer s, or in no orbital, as between the atoms. Most metals' empty p shells aren't projected on, so their neighbours' counts and shares take in part of that weight.", "These states are calculated without spin–orbit coupling, which would split Sn 5p."], "caution": "The crystal's structure or ground state is in some doubt; see the notes after the results.", "structure": {"cell": {"a": 3.606, "b": 11.833, "c": 6.176}, "sites": [["Rh", "4d", 0, 0.1273, 0], ["Rh", "4d", 0, 0.3587, 0.0998], ["Sn", "2a", 0, 0, 0.39], ["As", "2b", 0, 0.5, 0.3734], ["As", "4d", 0, 0.2817, 0.7237]], "relaxed_in": "r²SCAN", "starting_structure": "a calculated one, made by putting other elements into a structure from the Materials Project or the Crystallography Open Database and relaxing it with the learned potential PET-OMat"}, "values": {"filled_shells": {"Rh 4d": {"electrons_per_atom": 8.3, "centre_eV": -3.02, "lower_mark_eV": -5.5, "upper_mark_eV": -1.1}, "Sn 5s": {"electrons_per_atom": 1.4, "centre_eV": -7.9, "lower_mark_eV": -9.0, "upper_mark_eV": -4.0}, "Sn 5p": {"electrons_per_atom": 2.4, "centre_eV": -3.55, "lower_mark_eV": -7.8, "upper_mark_eV": -0.9}, "As 4s": {"electrons_per_atom": 1.6, "centre_eV": -12.21, "lower_mark_eV": -13.2, "upper_mark_eV": -7.2}, "As 4p": {"electrons_per_atom": 3.3, "centre_eV": -4.74, "lower_mark_eV": -6.8, "upper_mark_eV": -1.5}}, "states_at_the_fermi_level_per_eV_per_atom": 0.36, "mean_states_per_eV_per_atom_in_ranges_from_the_fermi_level": {"−1.5 to 0 eV": 0.62, "−0.3 to 0 eV": 0.38, "0 to 0.3 eV": 0.29, "0 to 1.5 eV": 0.43}, "shares_at_the_fermi_level_percent": {"Rh 4d": 60, "As 4p": 21, "Sn 5p": 9, "As 4s": 4, "Sn 5s": 1, "the rest": 4}, "states_at_the_fermi_level_per_eV_per_atom_of_its_element": {"Rh 4d": 0.43, "Sn 5s": 0.036, "Sn 5p": 0.27, "As 4s": 0.039, "As 4p": 0.2}}, "ground_state": {"method": "r²SCAN", "program": "our DFT code", "energy_above_hull_meV_per_atom": 49, "magnetic_order": "none"}, "notes_on_the_results": {"notes": ["Within 1.5 eV of the Fermi level the density of states, per eV and atom and averaged over about 0.1 eV, is highest (1.11) at −1.35 eV. Within 1.5 eV of the Fermi level it is lowest (0.28) at +0.20 eV.", "The remaining notes are on the crystal's structure and ground state.", "Another structure of this formula, one from OQMD in space group Pm, lies 17 meV per atom below the crystal."]}, "run_times": {"this_property": ["Our DFT code, r²SCAN single point with density of states (8 atoms, 10×10×10 k-mesh, 19×19×19 k-mesh for the density of states): 92 s on 16 vCPUs (AMD EPYC)."]}}